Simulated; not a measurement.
{"formula": "RbBa2ReO6", "space_group": "P2_1/c", "property": "refractive index and optical absorption", "method": {"name": "r²SCAN by independent particles, moved to HSE06's gap, without excitons, local fields, phonons or spin–orbit coupling", "program": "dft", "known_error": "In our tests on 54 crystals with direct gaps over 1.2 eV, it missed the refractive index measured below the gap by 3% on average, while Abbe numbers were about a quarter too high, and absorption near the edge was often only half the measured."}, "notes": ["If p, d or f levels of Re form a band edge, spin–orbit coupling mixes them, which can brighten a weak or forbidden transition, though not one that parity forbids, and can shrink the spread between polarisations.", "The onsets share the error of HSE06's gap. In our tests on 25 oxides of early transition metals to which it gave 2 to 4 eV, HSE06 missed the measured gap, mostly an edge of absorption, by 0.4 eV on average, and was usually too wide.", "The remaining notes are on the crystal's structure and ground state.", "The gap in r²SCAN is typically 20 to 30% too narrow, by our tests."], "caution": "Some of these results are doubtful; see the notes after them.", "structure": {"cell": {"a": 6.047, "b": 6.517, "c": 10.525, "beta": 124.11}, "sites": [["Rb", "2a", 0, 0, 0], ["Ba", "4e", 0.2269, 0.0538, 0.7423], ["Re", "2d", 0.5, 0, 0.5], ["O", "4e", 0.206, 0.1528, 0.4641], ["O", "4e", 0.2825, 0.7367, 0.9239], ["O", "4e", 0.4069, 0.064, 0.3014]], "relaxed_in": "r²SCAN", "starting_structure": "a calculated one from the Alexandria database"}, "values": {"refractive_index_at_long_wavelengths": 2.07, "electronic_permittivity": 4.29, "refractive_index_at_589_nm": 2.16, "refractive_index_at_589_nm_by_polarisation": {"at 7° from c": 2.14, "along b": 2.17, "nearly perpendicular to the bc plane": 2.17}, "birefringence_at_long_wavelengths": 0.029, "birefringence_at_589_nm": 0.033, "abbe_number": 16, "onset_of_direct_absorption_at_1_per_μm_eV": 3.8, "onset_above_band_gap_eV": 0.33, "onset_of_direct_absorption_at_10_per_μm_eV": 4.13, "direct_absorption_at_589_nm_per_μm": 0, "efficiency_of_an_ideal_solar_cell_0.5_μm_thick_by_direct_absorption_percent": 0.3}, "ground_state": {"method": "r²SCAN", "program": "dft", "energy_above_hull_meV_per_atom": 7, "magnetic_order": "none"}, "notes_on_the_results": {"notes": ["Every transition is moved up by 0.97 eV, which makes the least direct gap 3.62 eV, as in HSE06. The band gap in HSE06 is 3.47 eV, and without phonons nothing is absorbed between the two.", "The transition across r²SCAN's least direct gap, at Γ, is forbidden or nearly so: its Kane energy 2|p|²/m is under 0.01 eV. The first transition at that point whose mean Kane energy is 1 eV or more lies 0.94 eV higher.", "Some polarisation reaches 1 per μm at 3.75 eV, and at 3.88 eV all of them do, a spread of 0.14 eV. The first polarisation lies along b and the last at 7° from a, 90° apart.", "Up to 11 eV, the mean ε₂, smoothed by 0.1 eV, has peaks of 10 at 4.8 eV, 3.1 at 6.1 eV and 4.0 at 9.4 eV.", "Spin–orbit coupling, which is left out, narrows the least direct gap by 0.08 eV, and may move the onsets by as much."]}, "run_times": {"this_property": ["HSE06 single point with band energies (20 atoms, 36 k-points, bands at 7 k-points): 52 s on 16 vCPUs (Intel Xeon).", "r²SCAN single point with independent-particle optics (20 atoms, 60 k-points, 179 bands, k·p interpolation between the k-points): 2.8 min on 4 vCPUs (Intel Xeon).", "r²SCAN single point with independent-particle optics (20 atoms, 60 k-points, 1 k-point for the optics, 65 empty bands): 62 s on 4 vCPUs (Intel Xeon).", "Together these used 29 vCPU-minutes."]}}